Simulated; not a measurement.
{"film": "amorphous In–Si oxide (In:Si = 14:1)", "defect": "one added H", "series": "Added H atoms in amorphous In–Si oxide (In:Si = 14:1), from site to site", "method": "Plane-wave PAW DFT in our DFT code, at the one k-point (¼, ¼, ¼) and at the film's own fixed lattice. r²SCAN found the structures, with the middle of a smooth cutoff at 330 eV in the searches and then at 540 eV. HSE06, DD-PBE0 and HISS are single points at those structures, at 510 eV. DD-PBE0 has 1/ε∞ = 0.252 of exact exchange, by the film's calculated ε∞, and HISS is a double range-separated hybrid. An even number of electrons was relaxed without spin, and then tested for a lower magnetic state in r²SCAN, but in the hybrids only at saddles with a narrow gap. \"HSE06, relaxed\" is no single point, but has each structure converged again in HSE06. At each charge DFT relaxed starting structures about the site, and for a full shell that stayed there a learned potential proposed more. The lowest form at the site was taken, which needn't be the lowest in the cell. Where hops were searched, it then settled, step by step, into any lower minimum that it reaches with its electrons kept, either over less than 0.2 eV or, if that minimum is no hop away, by a way no higher than its lowest hop. Values are for the settled form unless they say otherwise. H was searched throughout one sphere, of radius 3.5 Å about an O, so its forms lie at different places. At +1 it's a hydroxyl. At −1 it was searched as H⁻ on metal, and separately as a hydroxyl beside two electrons that metals trap within 4.2 Å of the H, and a level takes the lower of those in each method unless it says otherwise. That second search mostly began by drawing two metals together as the O between them made way, or by making room for a lone pair on any Sn, Sb or Ge. It had no learned potential, hops or settling, so how fast its form arises is unknown, and charge 0 wasn't started from it. A formation energy has the Fermi level at the conduction edge, counts O from ½O₂ and H from ½H₂ at rest, and has Kumagai and Oba's correction for a charge's images. A level (q/q′) is the Fermi level at which those charges tie. Levels are counted from the same method's conduction edge in the perfect cell, with its atoms at rest, so a negative one is in the gap and a positive one in the band. That edge is at Γ, from a 2×2×2 mesh. Electrons that spread over more than a quarter of the atoms are the band's, and give no value. Atoms' shares and charges, lengths and harmonic wavenumbers are r²SCAN's. A free energy adds the ideal gas and three modes for each atom that comes or goes, and no other change in the film's vibrations or edges. To see whether the glass itself had relaxed, each full shell's form was undone, with any missing O put back in the best of up to 25 holes. A form one hop away wasn't, and may include such a gain. It's the end of one of the lowest few hops, and others may end lower. A metal counts as bonded to O and to H within 2.65 and 2.45 Å for In and 2.15 and 1.95 Å for Si. A bond to O is broken or made if it passes that by 0.15 Å on both sides. Coordinates are in Å from the O, the vacant site, the H or the middle of two H.", "film's_making": "The film is modelled by 6 cubic and periodic cells of 152 atoms, with no surface and no hydrogen of their own. They're fully oxidised (In at +3, Si at +4), so no cation dopes them, and they have no carriers. A learned potential cooled each from a melt, at 30 K/ps from 1,900 to 700 K, at no pressure. Its cations began mixed at random, and cells so small can't show whether they would separate. 1 more of this film's cells was dropped for beginning to crystallise. r²SCAN relaxed the cells to zero pressure, though a cube keeps a shear stress, mostly of 1 to 2 GPa, and aged them: it put a vacancy (neutral, and +2) or a proton at each O, or a hydride beside each metal atom, relaxed, undid that and relaxed again, and kept forms that were over 0.04 eV lower with no O–O or metal–metal bond. A wider search can still find lower ones. A sputtered or ALD film isn't made so, and its structure may differ.", "known_errors": "A random sample of defects was repeated, across some tens of amorphous oxides of In or Sn with various other cations. At the same structures, 34 r²SCAN levels differed in VASP by 0.03 eV, and 70 formation energies by 0.05 (root mean squares; 2 and 4% of the gap). From each method's conduction edge, 136 levels lay on average 0.53 eV higher in r²SCAN than in the RPA with G₀W₀'s edge, and 0.38 higher in HSE06 (20 and 14% of G₀W₀'s gap). DD-PBE0's and HISS's differed from the RPA's by 2 and 4% of it (root mean squares), though their gaps are 19 and 23% wider. None of those was a one-electron level, or that of a hydroxyl's own search. At 16 sites in ten oxides with other cations than In, Ga and Zn, about 50% more starts were added to r²SCAN's search for a hydroxyl at −1. Fourteen kept their energy within 0.05 eV. One came out 0.09 eV higher, and one 0.74 lower, which lowers its level by about a third of r²SCAN's gap. The following tests are of the same methods in amorphous In–Ga–Zn oxides. At 34 sites r²SCAN's search was repeated with twice the effort and another seed. Of their 60 forms, 49 kept their energy within 0.05 eV. Seven came out lower, by up to 0.4 eV (about 30% of r²SCAN's gap), and four higher, by up to 0.75. Forms in five compositions were relaxed again in cells eight times as large, in r²SCAN at the lower cutoff and with no new search. Some bare vacancies then gave their electrons to the band, and fell by 0.4 to 1.5 eV (30% of r²SCAN's gap or more), so the small cell can hold forms that a film wouldn't. They were all three neutral ones whose filled level lay within 0.3 eV of the conduction edge, three of 13 from there to 0.7, and seven of nine at +1 within 0.6, but none of 13 deeper forms. With electrons kept at the defect, 39 levels moved by 0.05 eV (root mean square; 4% of that gap), and 81 formation energies by 0.06, but 20 others, in which more than five atoms move over 0.5 Å, by 0.18 (15%). Those tests were made before the hydroxyl was searched at −1. With about twice the starts its energy stayed within 0.05 eV at 17 of 24 sites, fell at six, by up to 0.3 eV (about 25% of r²SCAN's gap), and rose at one, by 0.4. A site then also starts from the whole cell's other minima, which lowered about one in eight, by a median of 0.3 eV and up to 1.2. Others may be missed by as much. In cells eight times as large, 20 forms with two electrons trapped beside one H were relaxed again too. Five of the nine whose filled level lay over r²SCAN's conduction edge or within 0.3 eV of it gave them to the band, but none of 11 deeper ones. With their electrons kept, their levels moved by 0.05 eV (root mean square; 3% of r²SCAN's gap). With the hydroxyl, 13 r²SCAN levels differed in VASP by 0.02 eV (2% of the gap), and 11 lay on average 0.57 eV over the RPA's, HSE06's 0.36 over, DD-PBE0's 0.04 under and HISS's 0.06 over (19, 12, 1 and 2% of G₀W₀'s gap). The correction for images puts its whole charge at the H, which by a model of two point charges lowers its level by about 0.02 eV.", "lab_check": "Nothing that this method gives for defects in this film has been checked against measurements. Against six measured amorphous oxides with Sn or Mg, HSE06's gaps were on average 31% too narrow, and HISS's and DD-PBE0's 12 and 15% off (root mean squares). What follows is of the same method in oxides of In, Ga and Zn alone. We found no measured thermodynamic level or formation energy of this defect in an amorphous film, so those and their trends with composition are unchecked. r²SCAN and HSE06 make H a shallow donor in crystalline ZnO, In₂O₃ and β-Ga₂O₃, as H or muonium is observed to be, while DD-PBE0 and HISS put its (+1/−1) level 0.3 eV under β-Ga₂O₃'s conduction edge. In dense amorphous InGaZnO₄ each method makes the lowest H⁺ stabler than the lowest H⁻ up to the conduction edge, in all eight cells, and in HSE06 no neutral atom was stable at any of 58 sites, as measured carriers and muons imply. A hydroxyl beside two trapped electrons, which was searched after that check, is stabler than the cell's lowest H⁺ at the edge in one of them in DD-PBE0 and HISS, and in none in r²SCAN or HSE06. With no bar set, H⁻'s filled level there (at the 50 or so sites where it stood out from the valence band) was on average 27% shallower in HSE06 than a measured state that grows with H but may be OH's, and 3 to 6% deeper in HISS and DD-PBE0. Five of hydrogen's harmonic wavenumbers in crystalline ZnO and In₂O₃ were 5.3% from measured ones in r²SCAN (root mean square, with the stretches' anharmonicity taken out), which just misses our bar of 5%. HSE06's gap of amorphous InGaZnO₄ is 21% under measured ones, and DD-PBE0's and HISS's are 8 to 9% over.", "cell": {"atoms": "In56 Si4 O92", "side_Å": 12.57, "film's_density_g/cm³": 6.66}, "site": "cell 3, site 89, an O that was chosen at random, apart from its cell's others", "cell's_gap_eV": {"r²SCAN": 1.12, "HSE06": 2.11, "DD-PBE0": 2.82, "HISS": 3.08, "HSE06, relaxed": 2.18}, "calculated_static_permittivity_in_the_correction": 15.2, "charges": [{"charge": "+1", "starting_structures": "57, of which 8 went to another place or bonding", "hydrogen_is": "a hydroxyl", "hydrogen": [{"nearest_O_Å": 0.972, "next_O_Å": 1.93, "between_those_O_Å": 2.55, "nearest_O's_metals": "In at 2.16 Å (6 O), In at 2.21 Å (5 O), In at 2.32 Å (6 O)", "Bader_charge_e": 0.62}], "from_the_chosen_site_Å": 3.09, "film's_change": {"furthest_move": "O by 0.26 Å"}, "atoms_within_3.5_Å_xyz": "H 0.00 0.00 0.00; O 0.58 -0.46 -0.63; O -0.55 -0.90 1.62; O 1.23 1.40 1.60; In 2.51 -0.17 0.62; Si -2.09 -1.17 1.16; In -0.31 -2.33 -1.25; O -2.77 0.16 0.51; In 1.36 0.54 -2.44; O -2.04 -2.32 0.01; O 2.73 1.18 -1.05; In 0.08 0.55 3.13; O -0.30 3.09 -0.72; O -1.45 1.94 2.41; O -0.42 1.29 -3.20", "H's_wavenumbers_cm⁻¹": [3631, 942, 660], "formation_energy_eV": {"r²SCAN": -1.44, "HSE06": -1.32, "DD-PBE0": -1.02, "HISS": -0.98, "HSE06, relaxed": -1.3}, "of_which_the_images'_correction_in_r²SCAN_eV": 0.11, "to_add_for_a_free_energy_eV": {"for its H, against 0.05 bar of H₂": {"100 °C": 0.44}}}, {"charge": "0", "searched_without": "any start from the hydroxyl beside trapped electrons, which with one electron may be a form too, and the lowest", "starting_structures": "2, of which 2 gave electrons to the conduction band", "no_form": "r²SCAN found none here, and the hybrids weren't tried."}, {"charge": "−1", "searched_as": "H⁻ on metal", "starting_structures": "45, of which 7 went to another place or bonding and 19 gave electrons to the conduction band", "hydrogen_is": "H on metal", "hydrogen": [{"nearest_O_Å": 2.265, "its_metals": "In at 1.83 Å (5 O), In at 1.96 Å (6 O)", "Bader_charge_e": -0.42}], "from_the_chosen_site_Å": 3.02, "film's_change": {"furthest_move": "O by 0.32 Å", "bonds_made": "1 In–O"}, "atoms_within_3.5_Å_xyz": "H 0.00 0.00 0.00; In 1.11 0.01 -1.46; In 0.70 -0.98 1.55; O -0.42 1.04 1.97; O 1.57 -1.81 -0.31; O 0.22 2.12 -1.14; O -2.57 0.02 -0.71; O -0.87 -2.31 1.02; O -0.11 -1.24 -2.65; In -2.50 0.91 1.39; O 2.44 0.39 1.78; In -0.02 2.91 0.93; In 0.02 -3.12 -0.96; O 2.92 1.20 -1.04; In -2.79 -1.91 0.20", "H's_wavenumbers_cm⁻¹": [1516, 1140, 602], "highest_filled_Kohn–Sham_level_with_over_8%_on_H,_where_near_or_over_the_valence_edge_eV": {"r²SCAN": -0.3, "HSE06": -1.0, "DD-PBE0": -1.69, "HISS": -1.74}, "formation_energy_eV": {"r²SCAN": 2.42, "HSE06": 2.37, "DD-PBE0": 2.05, "HISS": 2.07}, "of_which_the_images'_correction_in_r²SCAN_eV": 0.09, "a_lower_form_one_hop_away": {"hop": "H moves among the metals", "barrier_in_r²SCAN_eV": 0.37, "formation_energy_eV": {"r²SCAN": 1.93, "HSE06": 1.82, "DD-PBE0": 1.5, "HISS": 1.42, "HSE06, relaxed": 1.76}}, "to_add_for_a_free_energy_eV": {"for its H, against 0.05 bar of H₂": {"100 °C": 0.32, "250 °C": 0.44}}}, {"charge": "−1", "searched_as": "a hydroxyl beside two trapped electrons", "starting_structures": "92, of which 72 gave electrons to the conduction band, 2 trapped their charge elsewhere in the film and 4 went to another place or bonding", "hydrogen_is": "a hydroxyl", "hydrogen": [{"nearest_O_Å": 0.963, "next_O_Å": 2.09, "between_those_O_Å": 2.71, "nearest_O's_metals": "In at 2.20 Å (5 O), In at 2.23 Å (6 O), In at 2.42 Å (6 O)", "Bader_charge_e": 0.56}], "trapped_electrons": {"of_the_highest_filled_level": "In with 4 O has 21% (and gains 0.61 e), In with 5 O has 13% (and gains 0.33 e)", "closest_of_those_metals": "In–In at 2.80 Å, against 4.54 in the perfect film"}, "from_the_chosen_site_Å": 2.22, "film's_change": {"furthest_move": "In by 1.54 Å", "move_over_0.5_Å": "1 In and 3 O", "bonds_broken": "3 In–O", "bonds_made": "1 In–O"}, "atoms_within_3.5_Å_xyz": "H 0.00 0.00 0.00; O -0.82 -0.39 -0.32; O 0.00 1.34 1.60; O 2.11 -0.36 -0.70; In 1.88 1.40 0.51; O 0.56 2.06 -1.16; In -1.85 -0.05 1.63; In 0.67 -1.89 -1.48; In -1.36 1.04 -1.90; O -0.31 -1.27 2.52; O 0.31 -0.25 -2.89; O 0.69 -2.96 0.29; In 1.74 -1.91 1.79; O 2.68 0.04 2.03; In 2.02 1.01 -2.52; O -3.19 -1.28 0.62", "H's_wavenumbers_cm⁻¹": [3780, 721, 650], "trapped_electrons'_Kohn–Sham_level_eV": {"r²SCAN": 0.25, "HSE06": -0.1, "DD-PBE0": -0.72, "HISS": -0.45, "HSE06, relaxed": -0.37}, "formation_energy_eV": {"r²SCAN": 2.05, "HSE06": 1.94, "DD-PBE0": 1.65, "HISS": 1.85, "HSE06, relaxed": 1.85}, "of_which_the_images'_correction_in_r²SCAN_eV": 0.03, "to_add_for_a_free_energy_eV": {"for its H, against 0.05 bar of H₂": {"100 °C": 0.43}}, "relaxed_at_+1,_in_r²SCAN_at_the_lower_cutoff": {"over_the_form_given_at_+1_eV": 0.94, "film's_furthest_atom_from_its_first_place_Å": 0.22}}], "level_(+1/−1)_from_the_conduction_edge_eV": {"r²SCAN": 1.75, "HSE06": 1.63, "DD-PBE0": 1.34, "HISS": 1.41, "HSE06, relaxed": 1.57}, "that_level_with_each_form_at_−1_eV": {"searched as H⁻ on metal": {"r²SCAN": 1.93, "HSE06": 1.85, "DD-PBE0": 1.54, "HISS": 1.53}, "searched as a hydroxyl beside two trapped electrons": {"r²SCAN": 1.75, "HSE06": 1.63, "DD-PBE0": 1.34, "HISS": 1.41, "HSE06, relaxed": 1.57}}, "that_level_with_the_lower_forms_one_hop_away_eV": {"r²SCAN": 1.69, "HSE06": 1.57, "DD-PBE0": 1.26, "HISS": 1.2, "HSE06, relaxed": 1.53}, "stable_charge_at_the_conduction_edge,_before_any_hop": {"r²SCAN": "+1", "HSE06": "+1", "DD-PBE0": "+1", "HISS": "+1", "HSE06, relaxed": "+1"}, "those_methods_agree_on_it": true, "notes": ["In the first form at −1, in r²SCAN, the highest filled level lies over the conduction edge or within 0.3 eV of it, so in a larger cell the band may take its electrons.", "In the first form at −1, relaxing in HSE06 led to another structure, with a move of 0.5 Å, so that has no value.", "In the second form at −1, in r²SCAN and HSE06, the highest filled level lies over the conduction edge or within 0.3 eV of it, so in a larger cell the band may take its electrons."], "note_on_the_runs": "A run of rough relaxations has up to four, with the time of all and the steps of the longest.", "run_times": ["rough r²SCAN relaxations of a search, in our DFT code, 58 runs (152 to 153 atoms): 63 to 1,564 s each on 4 vCPUs (AMD EPYC, Intel Xeon).", "relaxations with a learned potential, and not DFT, 2 runs (153 atoms): 3 to 7 s each on one shared H100.", "r²SCAN relaxation and single point, in our DFT code, 4 runs (152 to 153 atoms): 173 to 444 s each on 8 vCPUs (AMD EPYC, Intel Xeon).", "single points in HSE06, DD-PBE0, HISS, with the search for lower states, in our DFT code, 4 runs (152 to 153 atoms): 542 to 2,003 s each on 16 vCPUs (AMD EPYC, Intel Xeon).", "HSE06 relaxation and single point, in our DFT code, 4 runs (152 to 153 atoms): 335 to 930 s each on 16 vCPUs (AMD EPYC, Intel Xeon).", "r²SCAN force constants by finite differences, in our DFT code, 3 runs (153 atoms): 227 to 348 s each on 8 vCPUs (AMD EPYC, Intel Xeon).", "the molecule H₂ in each method, in our DFT code (2 atoms): 55 s on one H200.", "single points in r²SCAN, HSE06, DD-PBE0, HISS, with the search for lower states, in our DFT code (152 atoms): 110 s on one H100.", "single points in HSE06, with the search for lower states, in our DFT code (152 atoms): 41 s on one H100."]}